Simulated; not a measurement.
{"compound": "Ti4(C5Me5)4F12", "formula": "C40H60F12Ti4", "g_per_mol": 960.4, "ligands_with_charges_guessed_from_their_bond_lengths": {"C5Me5": "Cc1c(C)c(C)[c-](C)c1C, bound by 5 C", "F": "[F-], bound 6 by 1 F, 6 by 1 F to 2 metal atoms"}, "crystal": "The start is a measured structure (at 150 K, Perdih et al., 2006, doi:10.1021/ic060714w; COD 4332702). As it's used here, it's in C2/c and is made of molecules, with 2 C40H60F12Ti4 in a primitive cell.", "method": "Plane-wave PAW DFT in VASP 6.6.1, at 520 eV, without spin–orbit coupling. rev-vdW-DF2 relaxed the crystal, with its cell and in its starting symmetry unless a mode at Γ proved clearly unstable, and the free molecule. r²SCAN-D4, r²SCAN+rVV10 and, in all but the dearest crystals, PBE0-D4 are single points on those structures. The compound is taken to stay this crystal and to evaporate whole: melting, other crystal forms, the loss of a ligand and decomposition weren't calculated, so a value doesn't show that it can be sublimed. Each molecule is in a cube that keeps it over 9 Å from its images, with a dipole correction. The crystal's k-mesh is 2×2×1 for its energies, in a primitive cell of 9.8×12.5×18.6 Å, and repeats over at least 10.5 Å for its relaxation. PBE0's exact exchange is cut off at 7 Å in both phases. No other size of molecule was tried in the vapour. Its vibrations weren't calculated, so it has no vapour pressure, and the crystal's stability is untested.", "known_errors": ["In a check against measurements, rev-vdW-DF2 met our marks for enthalpies and temperatures, but missed our mark for changes between like compounds. They're mostly halides, carbonyls, cyclopentadienyls and β-diketonates, with no amide or alkoxide. Some vibrations, single points and gases' shapes were redone after its first scores.", "On 69 measured crystals the enthalpy's mean error was 13% in rev-vdW-DF2, 13% in r²SCAN-D4, 19% in r²SCAN+rVV10 and 11% in PBE0-D4, with biases of +8%, +3%, +17% and +3%. Part of that is the measurements', as two of one compound differ by 13% on average, in the 39 that have several. In rev-vdW-DF2 the change between 92 like pairs was off by 14 kJ/mol (81% of its mean size), with the right sign in 40 of the 53 changes of 10 kJ/mol or more.", "On 29, the kelvins at which a measured pressure is reached were off by 8%, 12%, 8% and 12%, in that order of methods, and the pressures by a mean 1.0, 1.6, 1.0 and 1.7 powers of ten. For the 16 metal-organics, hypothetical packings included, log10 of the calculated pressure over the measured one averaged +1.2, +1.9, +0.1 and +2.4, and 9 M(acac)3's entropies of sublimation were 12 to 20% too high, which r²SCAN+rVV10's high enthalpies offset.", "Hypothetical packings were off by 24% in 25 enthalpies and 15% in 6 temperatures, in rev-vdW-DF2. The worst temperature, ZrBr4's, was off by -44%.", "A second DFT program, our DFT code, repeated 44 early crystals' static energies on the same structures. It differed by a mean 1.5% in r²SCAN+rVV10, but was always lower in rev-vdW-DF2: by 4 to 7% for compounds with carbon, and by up to 18% for halides.", "In small crystals, 680 eV (six tested) or finer grids (five) moved the static energies by 0.6% at most. Another 3 Å on the least vacuum and the mesh's least repeat (eleven) moved them by up to 0.3%, or 2% in SbI3. A larger cell for the vibrations moved six crystals' entropies by up to 1.6%, and their lowest optical modes by up to 7%, but in 39 whose first cell had forces of over 0.04 eV/Å it moved the entropy by up to 6%, and in 17 of those a low mode by 10 to 58%. ", "For a random 30 early molecules of over 35 atoms, a longer search of the gas's shapes, from another seed, gained at most 0.6 kJ/mol (0.3% of the static energy). "], "spin": {"net_unpaired_electrons": "0", "about": "No other spin of the crystal's own molecule was calculated. The monomer's spin was chosen separately."}, "sublimation": [{"change": "Ti4(C5Me5)4F12, crystal → Ti4(C5Me5)4F12, gas", "static_energy_kJ_per_mol": {"rev-vdW-DF2": 210.7, "r²SCAN-D4": 182.2, "r²SCAN+rVV10": 225.0, "PBE0-D4": 167.5, "range": "57.5 kJ/mol, 29% of their mean size"}, "enthalpy_at_298_K_kJ_per_mol_guessed_as_2RT_less": {"rev-vdW-DF2": 205.8, "r²SCAN-D4": 177.2, "r²SCAN+rVV10": 220.1, "PBE0-D4": 162.5, "range": "57.6 kJ/mol, 30% of their mean size"}}, {"change": "1/4 Ti4(C5Me5)4F12, crystal → TiC10F3H15 (the monomer), gas", "static_energy_kJ_per_mol": {"rev-vdW-DF2": 100.4, "r²SCAN-D4": 106.5, "r²SCAN+rVV10": 126.0, "PBE0-D4": 86.1, "range": "39.9 kJ/mol, 38% of their mean size"}, "enthalpy_at_298_K_kJ_per_mol_guessed_as_2RT_less": {"rev-vdW-DF2": 95.4, "r²SCAN-D4": 101.5, "r²SCAN+rVV10": 121.0, "PBE0-D4": 81.1, "range": "39.9 kJ/mol, 40% of their mean size"}}], "parts_of_the_first_static_energy_kJ_per_mol": {"parting_the_rigid_molecules_in_rev-vdW-DF2": 219.7, "their_relaxing_in_the_gas_in_rev-vdW-DF2": -9.0, "the_D4_term_of_r²SCAN-D4": 128.7, "the_D4_term_of_PBE0-D4": 204.5}, "in_rev-vdW-DF2": {"mean_bonds_Å": {"measured": {"Ti–F": 1.954, "Ti–C": 2.398, "Ti to Ti (bridged, and perhaps no bond)": 3.332}, "relaxed_crystal": {"Ti–F": 1.967, "Ti–C": 2.405, "Ti to Ti (bridged, and perhaps no bond)": 3.345}, "gas": {"Ti–F": 1.964, "Ti–C": 2.407, "Ti to Ti (bridged, and perhaps no bond)": 3.344}}, "crystal": {"density_g_per_cm3": 1.522, "short_contacts_between_molecules_Å": {"C···H": 2.74, "H···H": 2.19, "F···H": 2.53, "Ti···C": 4.35}, "space_group": "C2/c", "hall_symbol": "-C 2yc", "cell_Å_and_degrees": [23.011, 9.838, 18.579, 90.0, 94.653, 90.0], "fractional_sites": "Ti 0.8461 0.2798 0.2358; Ti 0.9994 0.2499 0.1599; F 0.8104 0.1656 0.1672; F 0.8118 0.1802 0.3052; F 0.9990 0.4185 0.1165; F 0.9136 0.2661 0.1729; F 0.9146 0.2721 0.3103; F 0.0000 0.3669 0.2500; F 0.0000 0.1271 0.2500; C 0.8206 0.4924 0.3734; C 0.7131 0.3604 0.2788; C 0.9127 0.5945 0.2644; C 0.7374 0.3893 0.1133; C 0.8604 0.5305 0.1053; C 0.9405 0.9310 0.1470; C 0.8848 0.1492 0.0343; C 0.5789 0.4613 0.1521; C 0.9874 0.3161 0.9739; C 0.6070 0.6993 0.0427; C 0.8151 0.4780 0.2930; C 0.7664 0.4206 0.2508; C 0.8566 0.5219 0.2447; C 0.7776 0.4309 0.1766; C 0.8332 0.4929 0.1728; C 0.9734 0.0332 0.1069; C 0.9481 0.1314 0.0568; C 0.5352 0.5465 0.1089; C 0.9942 0.2045 0.0281; C 0.5480 0.6532 0.0601; H 0.8663 0.5070 0.3943; H 0.8035 0.4024 0.3999; H 0.7948 0.5808 0.3892; H 0.6772 0.4347 0.2731; H 0.7206 0.3338 0.3363; H 0.6995 0.2672 0.2493; H 0.9441 0.5782 0.2237; H 0.9337 0.5607 0.3166; H 0.9044 0.7049 0.2678; H 0.7169 0.4804 0.0874; H 0.7023 0.3231 0.1299; H 0.7604 0.3342 0.0725; H 0.8531 0.6398 0.0939; H 0.8408 0.4738 0.0583; H 0.9078 0.5125 0.1096; H 0.9247 0.8472 0.1110; H 0.9020 0.9765 0.1690; H 0.9682 0.8856 0.1916; H 0.8730 0.2574 0.0290; H 0.8569 0.1036 0.0729; H 0.8744 0.1017 0.9810; H 0.6214 0.5123 0.1596; H 0.5644 0.4386 0.2057; H 0.5852 0.3630 0.1251; H 0.9902 0.2768 0.9186; H 0.9450 0.3675 0.9750; H 0.5214 0.8938 0.9831; H 0.6214 0.6410 0.9965; H 0.6398 0.6855 0.0884; H 0.6065 0.8073 0.0273"}, "gas": {"Ti4(C5Me5)4F12": {"search": "The learned potential OrbMol-v2 relaxed 40 shaken starts, with any groups turned, and no other isomer tried. DFT relaxed the shape that it has in the crystal's start, and the potential's lowest. They ended within 0.3 kJ/mol. One ring was then turned halfway to its next atom and it was relaxed again, which gained under 0.3 kJ/mol, if anything.", "ligand_atoms_at_bonding_distance": "Ti has 5 C and 4 F (×2); Ti has 5 C and 5 F (×2)", "dipole_D": 1.99, "structure_Å": "Ti 1.637 2.250 -2.162; Ti -1.638 -2.242 2.170; Ti 1.490 -0.710 0.392; Ti -1.467 0.303 -0.797; F 3.135 1.601 -2.999; F 0.877 2.498 -3.819; F -3.046 -3.166 1.444; F -0.800 -3.852 2.475; F 2.121 0.236 1.848; F -2.233 1.725 0.101; F 2.055 0.769 -0.849; F -0.201 1.582 -1.719; F 0.208 -1.698 1.605; F -2.044 -0.961 0.657; F -0.034 0.602 0.598; F 0.061 -1.065 -1.059; C -0.610 4.723 -1.501; C 1.650 5.254 -3.696; C 0.771 3.410 1.028; C 4.412 4.142 -2.538; C 3.843 2.972 0.377; C 0.423 -1.442 4.761; C -1.735 -3.760 5.180; C -1.022 0.998 3.353; C -4.490 -2.767 3.904; C -4.022 0.171 2.745; C 2.489 -2.055 -2.602; C 4.708 -0.420 -1.076; C 1.054 -3.989 -0.470; C 4.567 -1.186 2.018; C 2.429 -3.461 2.359; C -2.215 -2.750 -2.173; C -4.607 -1.346 -0.678; C -0.796 -0.548 -4.038; C -4.599 1.748 -1.459; C -2.357 2.200 -3.612; C 0.834 4.351 -1.395; C 1.847 4.584 -2.376; C 1.444 3.727 -0.266; C 3.084 4.089 -1.856; C 2.832 3.556 -0.555; C -1.001 -1.420 4.308; C -1.968 -2.457 4.490; C -1.637 -0.331 3.641; C -3.202 -2.011 3.921; C -2.994 -0.699 3.394; C 2.725 -2.097 -1.128; C 3.720 -1.336 -0.437; C 2.092 -2.954 -0.181; C 3.693 -1.715 0.932; C 2.694 -2.713 1.095; C -2.532 -1.292 -2.240; C -3.607 -0.655 -1.542; C -1.906 -0.314 -3.067; C -3.636 0.711 -1.929; C -2.592 0.927 -2.870; H -1.251 3.983 -0.999; H -0.930 4.804 -2.549; H -0.791 5.701 -1.022; H 1.740 6.349 -3.588; H 0.657 5.034 -4.112; H 2.395 4.925 -4.433; H 1.263 2.581 1.553; H -0.283 3.138 0.887; H 0.809 4.301 1.683; H 4.962 5.051 -2.239; H 4.305 4.157 -3.631; H 5.030 3.271 -2.282; H 4.173 3.734 1.106; H 4.736 2.626 -0.163; H 3.430 2.126 0.947; H 1.076 -0.907 4.056; H 0.797 -2.470 4.869; H 0.520 -0.948 5.745; H -1.894 -3.652 6.268; H -0.709 -4.119 5.021; H -2.417 -4.540 4.816; H -1.495 1.490 2.493; H 0.052 0.916 3.142; H -1.148 1.654 4.235; H -5.108 -2.495 4.778; H -4.322 -3.852 3.935; H -5.071 -2.550 2.998; H -4.436 0.883 3.482; H -4.861 -0.422 2.354; H -3.594 0.759 1.920; H 3.300 -2.587 -3.132; H 2.474 -1.024 -2.987; H 1.543 -2.543 -2.870; H 5.102 0.316 -0.362; H 4.280 0.123 -1.928; H 5.567 -1.010 -1.446; H 0.414 -4.178 0.402; H 0.414 -3.693 -1.311; H 1.538 -4.946 -0.739; H 5.362 -1.911 2.264; H 5.050 -0.243 1.727; H 3.990 -0.994 2.934; H 3.095 -4.341 2.411; H 1.393 -3.816 2.423; H 2.640 -2.842 3.242; H -2.238 -3.128 -1.139; H -2.963 -3.327 -2.745; H -1.229 -2.966 -2.604; H -5.083 -0.652 0.029; H -4.164 -2.169 -0.105; H -5.409 -1.767 -1.313; H -0.127 -1.350 -3.701; H -0.196 0.358 -4.198; H -1.208 -0.849 -5.019; H -5.364 1.945 -2.230; H -5.118 1.434 -0.543; H -4.087 2.696 -1.242; H -2.974 2.210 -4.529; H -1.308 2.321 -3.908; H -2.653 3.073 -3.013"}, "TiC10F3H15 (the monomer)": {"search": "The learned potential OrbMol-v2 relaxed 40 shaken starts, with its groups turned and its ligands swung about the metal. DFT relaxed the shape that it has in the crystal's start, and the potential's lowest. They ended within 0.3 kJ/mol. One ring was then turned halfway to its next atom and it was relaxed again, which gained under 0.3 kJ/mol, if anything. A longer search with the potential, from another seed, then proposed a form. DFT relaxed that, which gained under 0.3 kJ/mol, if anything.", "net_unpaired_electrons": 0, "ligand_atoms_at_bonding_distance": "Ti has 5 C and 3 F", "dipole_D": 4.61, "structure_Å": "Ti -0.524 0.581 -0.584; F -2.154 -0.091 -0.982; F 0.289 0.882 -2.173; F -0.837 2.213 0.128; C -1.375 -0.424 2.512; C 1.145 1.478 2.240; C -1.211 -2.642 0.255; C 2.849 0.483 -0.318; C 1.413 -2.030 -1.529; C -0.302 -0.538 1.475; C 0.833 0.323 1.344; C -0.228 -1.533 0.450; C 1.590 -0.120 0.219; C 0.934 -1.268 -0.334; H -2.338 -0.806 2.142; H -1.523 0.619 2.828; H -1.114 -1.007 3.412; H 1.550 1.121 3.202; H 0.246 2.074 2.455; H 1.888 2.151 1.793; H -1.116 -3.102 -0.738; H -2.246 -2.283 0.355; H -1.054 -3.433 1.008; H 2.826 0.542 -1.417; H 3.723 -0.130 -0.038; H 3.017 1.496 0.070; H 2.270 -2.671 -1.262; H 1.744 -1.351 -2.328; H 0.629 -2.679 -1.942"}}}, "run_times": ["r²SCAN single point on a molecule, to choose its spin, in VASP (116 atoms): 307 s on 32 vCPUs (Intel Xeon).", "rev-vdW-DF2 relaxation of a crystal and its cell in VASP (232 atoms): 5,067 s on 32 vCPUs (AMD EPYC).", "single points on a crystal, up to r²SCAN+rVV10, in VASP (232 atoms): 2,278 s on 32 vCPUs (AMD EPYC).", "single points on a crystal, up to PBE0, in VASP (232 atoms): 48,358 s on 32 vCPUs (AMD EPYC).", "rev-vdW-DF2 single point on a molecule in its crystal's shape, in VASP (116 atoms): 581 s on 32 vCPUs (Intel Xeon).", "a search of a molecule's shapes, with the learned potential OrbMol-v2, 3 runs (29 to 116 atoms): 60 to 1,886 s each on 8 vCPUs (AMD EPYC, Intel Xeon).", "rev-vdW-DF2 relaxation of a molecule in VASP, 3 runs (116 atoms): 7,188 to 13,838 s each on 32 vCPUs (AMD EPYC).", "single points on a molecule, up to r²SCAN+rVV10, in VASP (116 atoms): 1,192 s on 32 vCPUs (Intel Xeon).", "single points on a molecule, up to PBE0, in VASP (116 atoms): 8,092 s on 32 vCPUs (AMD EPYC).", "r²SCAN single point on a molecule, to choose its spin, in VASP (29 atoms): 53 s on 16 vCPUs (AMD EPYC).", "rev-vdW-DF2 relaxation of a molecule in VASP, 4 runs (29 atoms): 519 to 973 s each on 16 vCPUs (AMD EPYC, Intel Xeon).", "single points on a molecule, up to r²SCAN+rVV10, in VASP (29 atoms): 287 s on 16 vCPUs (AMD EPYC).", "single points on a molecule, up to PBE0, in VASP (29 atoms): 126 s on 16 vCPUs (Intel Xeon)."]}